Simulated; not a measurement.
{"film": "amorphous InGaZnO₄ of low density (4.75 g/cm³)", "defect": "one added H", "method": "Plane-wave PAW DFT in VASP 6.6.1, with the potentials In_d, Ga_d_GW, Zn, O and H, at 450 eV, in a periodic amorphous cell of about 72 metal atoms, made self-consistent at the one k-point (¼, ¼, ¼). Each run begins with a rough one in PBEsol, which in a charged cell gives a BRMIX warning, as it starts from neutral atoms. Every run is a single point at a structure that r²SCAN relaxed in our DFT code, in a cell that a learned potential had quenched. A defect's structure is a minimum from a search about one site. It needn't be the lowest there, nor its charge the stable one. The cell has one defect for about 100 O, and a uniform background cancels any charge. Its O are matched to the perfect film's by the least movement, which also names any vacant site, and a distance from the defect is from the nearest of that site and its H. r²SCAN and LAK are meta-GGAs, and HSE06 is a screened hybrid. A quadrupole coupling, as NMR sees it, is C_Q = eQV_zz/h, where V_zz is the largest principal value in size of the electric field gradient at the nucleus, with the atoms at rest and no spin. η is that tensor's asymmetry, from 0 to 1, and near 1 the sign of C_Q means little. Q is 2.85783 for ²H, −25.58 for ¹⁷O, 772 for ¹¹⁵In, 107 for ⁷¹Ga and 122 for ⁶⁷Zn, in mb (Pyykkö, Mol. Phys. 116, 1328, 2018), the last good to 8%. The cores are frozen, so their polarisation is left out. The atoms described are any H, any hydroxyl's O, the nearest metal to any H on metal and, where electrons are trapped, the nearby metal or pair of metals whose spheres gain most s electrons in r²SCAN. Beside an H, those must also match the metals that hold the electrons in our DFT code. If that leaves no O or no metal, the most changed one is added, which is that within 4 Å whose 1s level the defect moves most, up or down. In, Ga and Zn count as bonded to O within 2.65, 2.35 and 2.5 Å, and to H within 2.45, 2.2 and 2.25, and H to O within 1.3.", "film's_making": "The film is modelled by 8 cubic, periodic and stoichiometric cells of 168 atoms, with no surface and no hydrogen of their own. A learned potential cooled each from a melt, at 10 K/ps from 1,900 to 700 K, in a swollen box that it then released, which left it less dense, with wider voids. r²SCAN relaxed the cells to zero pressure, though a cube keeps a shear stress of about 1 GPa, and aged them: it put a vacancy (neutral, and +2) or a proton at each O, or a hydride beside each metal atom, relaxed, undid that and relaxed again, and kept any form that was over 0.04 eV lower with no O–O or metal–metal bond. A wider search can still find lower ones. A sputtered or ALD film isn't made so, and its structure may differ.", "known_errors": "Against PySCF's r²SCAN with all electrons in 11 small molecules, the gradients at In, Ga and Zn were on average 10 to 12% too small with the usual potentials, and 2 to 4% with semicore ones, which free the next s and p shells. With either they were about 4% too small at O, and 3% too large at H. In four cells of amorphous InGaZnO₄, semicore potentials raised In's by 10%, Ga's by 9% and Zn's by 4%. No value here is corrected for that. In five defects' cells with the usual potentials, a cutoff of 600 eV or four k-points moved an element's in r²SCAN by under 1% on average. No larger cell was tried, and no second code has repeated a film.", "lab_check": "Against seven measured couplings of Zn, Ga and O in crystalline oxides and hydroxides, r²SCAN's median miss was 20%, which misses our bar of 15%, LAK's 20% and HSE06's 18%. r²SCAN's were 20 to 26% too small at three Ga, 43% at the one Zn, and up to 17% too large at three O. With semicore potentials, which we tried afterwards, its median miss was 18%. We found none at In or H, or in a film.", "series": "Quadrupole couplings: added H atoms in amorphous InGaZnO₄ of low density (4.75 g/cm³)", "cell": {"name": "cell 1, site 143", "atoms_with_no_defect": "In24 Ga24 Zn24 O96", "side_Å": 13.92, "film's_density_g/cm³": 4.75}, "charge": "−1", "hydrogen_is": "a hydroxyl", "atoms_within_4_Å_of_the_defect_or_described_below,_by_their_numbers_in_this_cell,_xyz_in_Å": "H 168: 0.00 0.00 0.00; O 82: -0.03 0.92 -0.37; O 162: 0.17 -1.70 0.57; Ga 31: -0.93 0.94 -2.07; Zn 51: -1.38 -1.69 1.65; In 3: 1.80 2.13 -0.15; O 161: -2.77 -0.75 0.50; O 75: -1.74 -0.64 -2.48; In 22: 2.33 -1.66 1.25; In 14: 1.88 -0.57 -2.46; O 124: 2.60 1.05 1.47; O 121: 0.62 1.07 -3.03; O 143: 2.87 -1.44 -0.84; Ga 38: -2.97 -1.19 -1.21; In 19: -0.07 -3.39 -0.61; O 98: 0.36 -2.37 -2.51; O 94: 0.76 3.04 1.74; Zn 66: 1.40 1.64 2.96; O 132: 3.21 1.11 -1.67; O 152: -2.90 2.26 1.13; O 90: -2.49 2.00 -2.16; Zn 58: -0.96 3.60 1.15; O 147: -2.10 -0.70 3.29", "about_this_form": ["Its H is bonded as at charge +1, and metals nearby trap the two further electrons. Except in Ga-rich films with no In, such forms nearly always lie over their site's form at +1 in HSE06, even with the Fermi level at the conduction edge.", "The film doesn't go back once this defect is undone, so its changes include a lasting rearrangement."], "nuclei": [{"nucleus": "²H of atom 168", "is": "a hydroxyl's H", "neighbours_(and_how_many_O_each_metal_has)": "nearest O at 0.992 and 1.80 Å; its O has Ga at 1.92 Å (4 O), In at 2.21 Å (5 O)", "C_Q_MHz": {"r²SCAN": 0.216, "LAK": 0.215, "HSE06": 0.216}, "η": {"r²SCAN": 0.09, "LAK": 0.09, "HSE06": 0.09}}, {"nucleus": "¹⁷O of atom 82", "is": "a hydroxyl's O", "neighbours_(and_how_many_O_each_metal_has)": "Ga at 1.92 Å (4 O), In at 2.21 Å (5 O); H at 0.992 Å", "from_the_defect_Å": 0.99, "in_the_perfect_film": "Ga at 1.86 Å (4 O), In at 2.08 Å (5 O), In at 2.14 Å (5 O)", "moved_from_there_Å": 0.25, "in_the_perfect_film_in_r²SCAN": {"C_Q_MHz": 5.03, "η": 0.53}, "C_Q_MHz": {"r²SCAN": 6.45, "LAK": 6.28, "HSE06": 6.58}, "η": {"r²SCAN": 0.63, "LAK": 0.72, "HSE06": 0.61}}, {"nucleus": "¹¹⁵In of atom 22", "is": "a metal with a share of the trapped electrons", "neighbours": "O at 2.17 and 2.26 Å; nearest metal Zn at 3.33 Å", "from_the_defect_Å": 3.12, "in_the_perfect_film": "O at 2.04, 2.14, 2.14, 2.14 and 2.21 Å; nearest metal Zn at 2.99 Å", "moved_from_there_Å": 1.7, "s_electrons_gained_in_r²SCAN": 0.37, "in_the_perfect_film_in_r²SCAN": {"C_Q_MHz": 277, "η": 0.42}, "C_Q_MHz": {"r²SCAN": -324, "LAK": -316, "HSE06": -332}, "η": {"r²SCAN": 0.96, "LAK": 0.96, "HSE06": 0.96}}], "other_atoms_within_4_Å": {"columns": "the atom (and its neighbours), its distance from the defect in Å, C_Q in MHz in the perfect film in r²SCAN, the same here in r²SCAN, LAK and HSE06, and η here in r²SCAN", "rows": ["O 162 (In2Zn) 1.80 4.09 3.88 3.62 4.12 0.41", "Ga 31 (4 O) 2.46 17.4 -19.5 -19.5 -20.3 0.56", "Zn 51 (4 O) 2.73 29.3 -24.9 -25.1 -26.3 0.75", "In 3 (5 O) 2.80 -379 -368 -367 -393 0.35", "O 161 (InGaZn) 2.91 4.61 5.14 4.70 5.36 0.90", "O 75 (InGa2) 3.09 5.08 5.88 5.57 6.04 0.31", "In 14 (5 O) 3.15 -127 299 294 318 0.60", "O 124 (InGaZn, was In2GaZn) 3.16 -3.19 -3.18 -2.98 -3.42 0.96", "O 121 (InGaZn) 3.27 5.85 5.90 5.52 6.05 0.82", "O 143 (In2Zn, was In3) 3.31 3.69 4.18 3.82 4.35 0.68", "Ga 38 (4 O) 3.43 -13.5 -23.1 -23.2 -24.1 0.70", "In 19 (5 O) 3.44 390 367 362 386 0.13", "O 98 (In4) 3.47 -1.96 2.06 2.03 2.04 0.95", "O 94 (In2Zn2) 3.58 1.18 -1.97 -1.84 2.05 0.98", "Zn 66 (4 O) 3.66 24.0 25.3 25.7 -26.6 0.98", "O 132 (In2Zn2, was InZn2) 3.78 5.87 -1.14 -1.12 -1.16 0.65", "O 152 (InGa2Zn) 3.84 -3.09 -3.39 -3.25 -3.52 0.64", "O 90 (InGa3) 3.86 3.50 3.06 2.98 3.10 0.89", "Zn 58 (4 O) 3.90 29.3 41.0 41.8 41.6 0.24", "O 147 (InGaZn2) 3.96 -3.41 3.36 3.22 3.38 0.88"]}, "run_times": ["r²SCAN ground state, with core levels and field gradients, in VASP, 2 runs (168 to 169 atoms): 550 to 685 s each on 16 vCPUs (AMD EPYC).", "LAK ground state, with core levels and field gradients, in VASP (169 atoms): 677 s on 16 vCPUs (AMD EPYC).", "HSE06 ground state, with core levels and field gradients, in VASP (169 atoms): 3,242 s on 16 vCPUs (AMD EPYC)."]}